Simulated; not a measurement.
{"formula": "Hf2AlGe", "space_group": "P2_1/m", "property": "orbital make-up of the electronic states", "method": {"name": "r²SCAN, with Löwdin's projections of the states", "program": "our DFT code", "known_error": "In our tests on 61 crystals, our DFT code and VASP agreed within 0.05 eV on a centre and 1 point on a share nine times in ten, but another choice of orbitals often changes a share by 10 to 60% of itself, and typically moves a centre by 0.1 eV, or by 0.3 for an early metal's d and 0.7 for a metal's p."}, "notes": ["Our DFT code projects the states on free atoms' orbitals, made orthogonal by Löwdin's method, and our own script averages over energy, so counts and shares are approximate.", "A shell's centre is the mean energy of the middle 80% of its filled states, over all its element's atoms, and its marks are the means around their 10% and 90% points. Its count includes its share of the bonds, so a formally empty shell has one too.", "Energies are from the Fermi level, and states are counted down to −17 eV. A shell may have gaps between its marks, so its centre is a mean and needn't be a level. Weight in a distant band can pull a mark far out, and the centre too.", "Densities of states are of both spins, and are converged to about 5%, except beside narrow peaks and in dips. Those at the Fermi level are averaged over about 0.1 eV, so beside a steep edge they take in its tail.", "The rest of the states lies in shells that aren't named, such as most elements' outer s, or in no orbital, as between the atoms. Most metals' empty p shells aren't projected on, so their neighbours' counts and shares take in part of that weight.", "These states are calculated without spin–orbit coupling, which would split Hf 5d."], "structure": {"cell": {"a": 5.403, "b": 3.802, "c": 7.675, "beta": 110.35}, "sites": [["Hf", "2e", 0.2112, 0.25, 0.4242], ["Hf", "2e", 0.7236, 0.25, 0.9302], ["Al", "2e", 0.6237, 0.25, 0.2899], ["Ge", "2e", 0.1321, 0.25, 0.7927]], "relaxed_in": "r²SCAN", "starting_structure": "a calculated one from the Alexandria database"}, "values": {"filled_shells": {"Hf 5d": {"electrons_per_atom": 3.2, "centre_eV": -2.07, "lower_mark_eV": -6.0, "upper_mark_eV": -0.4}, "Al 3p": {"electrons_per_atom": 2.3, "centre_eV": -3.12, "lower_mark_eV": -8.6, "upper_mark_eV": -1.0}, "Ge 4s": {"electrons_per_atom": 1.2, "centre_eV": -9.59, "lower_mark_eV": -10.9, "upper_mark_eV": -5.2}, "Ge 4p": {"electrons_per_atom": 3.0, "centre_eV": -3.64, "lower_mark_eV": -6.4, "upper_mark_eV": -1.7}}, "states_at_the_fermi_level_per_eV_per_atom": 0.44, "mean_states_per_eV_per_atom_in_ranges_from_the_fermi_level": {"−1.5 to 0 eV": 0.59, "−0.3 to 0 eV": 0.46, "0 to 0.3 eV": 0.42, "0 to 1.5 eV": 0.36}, "shares_at_the_fermi_level_percent": {"Hf 5d": 84, "Al 3p": 7, "Ge 4p": 4, "the rest": 5}, "states_at_the_fermi_level_per_eV_per_atom_of_its_element": {"Hf 5d": 0.74, "Al 3p": 0.12, "Ge 4s": 0.005, "Ge 4p": 0.066}}, "ground_state": {"method": "r²SCAN", "program": "our DFT code", "energy_above_hull_meV_per_atom": 53, "magnetic_order": "none"}, "notes_on_the_results": {"notes": ["Within 1.5 eV of the Fermi level the density of states, per eV and atom and averaged over about 0.1 eV, is highest (0.82) at −1.25 eV. Within 1.5 eV of the Fermi level it is lowest (0.21) at +0.70 eV."]}, "run_times": {"this_property": ["Our DFT code, r²SCAN single point with density of states (8 atoms, 315 k-points, 1,989-point k-mesh for the density of states): 40 s on 16 vCPUs (AMD EPYC)."]}}